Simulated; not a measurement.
{"formula": "Mg3BiSb", "space_group": "P2_1/m", "property": "phonon spectrum", "method": {"name": "harmonic phonons by finite displacements in r²SCAN+rVV10", "program": "The DFT code for the forces and phonopy 4.13 for the interpolation, with our own scripts for the force constants and sums", "known_error": "In our tests of r²SCAN on insulators without moments, the highest optical frequency at Γ, without any longitudinal shift, was typically 1.3% from the measured one (91 crystals) and the entropy at 298 K 1.2% (62), with nine in ten within about 6 and 4%, but one soft polar mode was 30% too low."}, "notes": ["The force constants are from frozen waves at 8 distinct wavevectors, on a superlattice that is at least 9 Å across.", "The LO–TO splitting is from Born charges and ε∞ found by perturbation theory with r²SCAN.", "The optical frequencies at Γ are without the shift of the longitudinal modes.", "On a superlattice under 10 Å across the displacements may be off by 5% or more, since it has few of the long waves on which they rest.", "The sums over the modes are given whether or not the crystal survives to each temperature, and leave out anharmonicity and thermal expansion.", "An instability between the calculated wavevectors could be missed, as could a weak one to a uniform strain.", "The Debye temperature is that of a Debye spectrum with the same mean frequency, and can lie far from the usual one, which rests on the sound waves.", "The dispersion's lines are in the reciprocal axes of the conventional cell, and run from Γ up to the wave that doubles the primitive cell. A point with * is interpolated, which is least sure for the lowest branches, and can make a real mode imaginary. At ζ = 0 the longitudinal modes have their shift for that direction. On a superlattice under 10 Å across, a low mode with * can be off by half or more, as one was in our test of HfVGe.", "Wavevectors q are in the reciprocal axes of the conventional cell.", "The vibrations are calculated without spin–orbit coupling, which can shift them with such heavy atoms.", "The remaining notes are on the crystal's structure and ground state.", "The ground state's two gaps alone don't show whether spin–orbit coupling has inverted the bands.", "Without spin–orbit coupling, the gap in r²SCAN+rVV10 of a compound of Pb, Bi or Po can be far wider than the real one, as it is in PbTe and Bi₂Te₃.", "With spin–orbit coupling a gap in r²SCAN+rVV10 is usually too narrow, unless the bands are inverted, so it needn't be nearer the real one than the gap without."], "caution": "The crystal's structure or ground state is in some doubt; see the notes after the results.", "values": {"has_imaginary_modes": false, "highest_frequency_cm-1": 304, "optical_frequencies_at_gamma_cm-1": [42, 50, 51, 66, 70, 75, 93, 94, 118, 155, 156, 158, 174, 179, 184, 188, 194, 196, 200, 215, 224, 240, 242, 246, 270, 283, 299], "highest_longitudinal_frequency_at_gamma_cm-1": 300, "frequencies_at_zone_boundary_cm-1": {"q = (0, 0, 1/2)": [26, 31, 31, 37, 50, 51, 59, 75, 78, 91, 98, 113, 155, 157, 170, 174, 178, 183, 191, 191, 202, 204, 213, 232, 241, 250, 254, 269, 283, 291], "q = (1/2, 0, 1/2)": [27, 28, 34, 39, 54, 59, 60, 69, 84, 88, 102, 108, 160, 171, 176, 176, 184, 187, 187, 191, 198, 209, 223, 226, 241, 259, 260, 269, 270, 274], "q = (1/2, 0, 0)": [29, 31, 36, 38, 41, 57, 60, 62, 69, 95, 104, 106, 160, 168, 177, 178, 184, 186, 190, 194, 205, 206, 219, 230, 241, 263, 268, 269, 271, 277], "q = (1/2, 1/2, 1/2)": [36, 36, 53, 53, 62, 62, 78, 78, 92, 92, 119, 119, 152, 152, 171, 171, 190, 190, 196, 196, 200, 200, 213, 213, 235, 235, 254, 254, 289, 289], "q = (1/2, 1/2, 0)": [36, 36, 45, 45, 55, 55, 80, 80, 94, 94, 118, 118, 148, 148, 174, 174, 190, 190, 197, 197, 211, 211, 214, 214, 236, 236, 254, 254, 292, 292], "q = (0, 1/2, 1/2)": [36, 36, 55, 55, 65, 65, 75, 75, 92, 92, 119, 119, 152, 152, 154, 154, 183, 183, 192, 192, 199, 199, 209, 209, 248, 248, 265, 265, 294, 294], "q = (0, 1/2, 0)": [39, 39, 52, 52, 59, 59, 73, 73, 94, 94, 119, 119, 146, 146, 156, 156, 184, 184, 192, 192, 207, 207, 214, 214, 239, 239, 265, 265, 304, 304]}, "dispersion_cm-1": {"(ζ, 0, 0)": {"ζ = 0": [0, 0, 0, 42, 50, 51, 66, 70, 75, 93, 94, 118, 155, 156, 158, 179, 184, 186, 188, 194, 200, 200, 215, 240, 241, 242, 253, 270, 283, 300], "ζ = 1/4*": [19, 24, 35, 37, 45, 54, 60, 67, 68, 91, 101, 114, 158, 163, 168, 178, 181, 187, 191, 192, 202, 206, 211, 237, 241, 255, 256, 269, 280, 290], "ζ = 1/2": [29, 31, 36, 38, 41, 57, 60, 62, 69, 95, 104, 106, 160, 168, 177, 178, 184, 186, 190, 194, 205, 206, 219, 230, 241, 263, 268, 269, 271, 277]}, "(0, ζ, 0)": {"ζ = 0": [0, 0, 0, 42, 50, 51, 66, 70, 75, 93, 94, 118, 155, 156, 158, 174, 179, 184, 194, 196, 200, 215, 224, 224, 242, 246, 247, 270, 283, 299], "ζ = 1/4*": [24, 32, 40, 51, 53, 64, 66, 81, 89, 89, 107, 109, 148, 152, 161, 162, 177, 183, 187, 195, 198, 208, 222, 230, 242, 242, 259, 279, 289, 292], "ζ = 1/2": [39, 39, 52, 52, 59, 59, 73, 73, 94, 94, 119, 119, 146, 146, 156, 156, 184, 184, 192, 192, 207, 207, 214, 214, 239, 239, 265, 265, 304, 304]}, "(0, 0, ζ)": {"ζ = 0": [0, 0, 0, 42, 50, 51, 66, 70, 75, 93, 94, 118, 155, 156, 166, 179, 184, 186, 188, 194, 197, 200, 215, 240, 242, 244, 251, 270, 283, 299], "ζ = 1/4*": [16, 17, 28, 39, 49, 50, 63, 74, 75, 91, 97, 115, 155, 156, 167, 178, 179, 185, 189, 193, 198, 203, 213, 236, 241, 248, 252, 269, 283, 296], "ζ = 1/2": [26, 31, 31, 37, 50, 51, 59, 75, 78, 91, 98, 113, 155, 157, 170, 174, 178, 183, 191, 191, 202, 204, 213, 232, 241, 250, 254, 269, 283, 291]}}, "density_of_states": {"bin_width_cm-1": 20, "percent_of_modes": [0, 7, 10, 8, 8, 5, 0, 6, 9, 12, 9, 5, 8, 5, 5, 0]}, "mean_frequency_cm-1": 155, "mean_frequency_by_element_cm-1": {"Mg": 202, "Bi": 68, "Sb": 100}, "debye_temperature_of_the_mean_frequency_K": 297, "widest_gap_cm-1": 18, "branch_groups": [{"branches": 12, "range_cm-1": [0, 121], "kinetic_energy_percent": {"Bi": 46, "Sb": 42, "Mg": 12}}, {"branches": 18, "range_cm-1": [139, 304], "kinetic_energy_percent": {"Mg": 92}}], "zero_point_energy_meV_per_atom": 28.8, "vibrational_free_energy_meV_per_atom": {"50 K": 28, "100 K": 22, "200 K": -1, "298 K": -35, "600 K": -182, "1000 K": -437}, "vibrational_entropy_J_per_K_mol_atoms": {"50 K": 6.2, "100 K": 14.9, "200 K": 28.5, "298 K": 37.7, "600 K": 54.6, "1000 K": 67.2}, "isochoric_heat_capacity_J_per_K_mol_atoms": {"50 K": 8.8, "100 K": 16.5, "200 K": 22.1, "298 K": 23.6, "600 K": 24.6, "1000 K": 24.8}, "isochoric_specific_heat_at_298_K_J_per_g_K": 0.292, "mean_on_site_force_constant_N_per_m": {"Mg": 63, "Bi": 89, "Sb": 89}, "rms_displacement_along_one_axis_at_298_K_Å": {"Mg": 0.137, "Bi": 0.136, "Sb": 0.116}, "rms_displacement_along_one_axis_at_0_K_Å": {"Mg": 0.065, "Bi": 0.041, "Sb": 0.042}, "rms_displacement_by_axis_at_298_K_Å": {"Mg": {"a": 0.147, "b": 0.132, "c": 0.131}, "Bi": {"a": 0.131, "b": 0.153, "c": 0.119}, "Sb": {"a": 0.117, "b": 0.107, "c": 0.123}}}, "structure": {"cell": {"a": 6.697, "b": 4.703, "c": 9.399, "beta": 92.25}, "sites": [["Mg", "2e", 0.0009, 0.25, 0.1502], ["Mg", "2e", 0.4782, 0.25, 0.622], ["Mg", "2e", 0.5141, 0.25, 0.139], ["Bi", "2e", 0.77, 0.25, 0.3965], ["Sb", "2e", 0.7499, 0.25, 0.8874]], "relaxed_in": "r²SCAN+rVV10", "starting_structure": "a calculated one from the Alexandria database"}, "ground_state": {"method": "r²SCAN+rVV10", "program": "dft", "energy_above_hull_meV_per_atom": 31, "magnetic_order": "none"}, "notes_on_the_results": {"notes": ["The zone's boundary is listed only where a wave doubles the cell. The softest mode there has 56% of its kinetic energy on Bi, 28% on Sb and 16% on Mg.", "The remaining notes are on the crystal's structure and ground state.", "Another structure of this formula, one from the Materials Project in space group P3m1, lies 26 meV per atom below the crystal."]}, "run_times": {"this_property": ["r²SCAN+rVV10 single point, 83 runs: from 9 s (10 atoms, 192 k-points) to 89 s (20 atoms, 96 k-points) on 16 vCPUs, summing to 64 min.", "r²SCAN DFPT permittivity and Born charges with their ground state (10 atoms, 140 k-points, further k-points of its own for the field's response): 2.0 min on 16 vCPUs (Intel Xeon).", "phonopy, phonon spectrum and thermal properties from given force constants (10 atoms): 3 s on 4 vCPUs (AMD EPYC).", "phonopy, phonon density of states from given force constants (10 atoms): 2 s on 4 vCPUs (AMD EPYC).", "phonopy, phonon dispersion from given force constants (10 atoms): 2 s on 4 vCPUs (AMD EPYC).", "Together these used 18 vCPU-hours."]}}